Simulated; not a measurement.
{"formula": "TlBaSrCa2Cu3O9", "space_group": "Pm", "property": "relaxed structure and formation energy", "method": {"name": "r²SCAN", "program": "dft", "known_error": "On oxides and halides in our tests, it missed measured formation enthalpies by 0.07 eV per atom and volumes by 1% on average. Its competing phases and elements may have used any of our builds. Put on one zero, their energies agreed within 0.13 meV per atom in nine of ten, but about one magnetic run in fifty ended in another state."}, "notes": ["A learned potential took the relaxation's first steps, and DFT finished it. No distortion of lower symmetry was looked for, except any that an order of spins or orbitals brings, so the crystal may be unstable against one.", "The values with spin–orbit coupling rest on a further run, with no atom moved and the spins started along c. All the others leave it out.", "The hull is built from a list of measured and predicted phases of these elements, in the same method. Most of those were relaxed by a learned potential and then loosely by DFT, which in a few left the potential's cell as it was.", "In our tests the cohesive energies of 22 transition metals missed by 0.4 eV per atom on average, and a compound carries its elements' errors in proportion.", "Without spin–orbit coupling, which lowers free atoms of Tl, Pb, Bi and Po, the cohesive energy is too high.", "The states at the Fermi level are averaged over about 0.1 eV.", "A label such as Ca1 counts that element's sites, in the structure's order.", "Our list of phases has no other structure of this formula, so none was compared.", "The relaxed crystal is itself among the listed phases, one from the Materials Project.", "r²SCAN binds monovalent Cu in oxides too weakly against divalent Cu and the metal, by about 0.1 eV for each Cu atom in our test against measurement. So it makes Cu₂O unstable against CuO and Cu, though the real one is stable.", "Without a U, r²SCAN can turn an insulating oxide or halide with moments into a metal.", "r²SCAN can give a metal moments that are too large, or that the real one lacks, and can choose the wrong order."], "structure": {"cell": {"a": 3.798, "b": 3.784, "c": 15.602, "beta": 90.09}, "sites": [["Tl", "1a", -0.0181, 0, 0.0025], ["Ba", "1b", 0.4262, 0.5, 0.8318], ["Sr", "1b", 0.4238, 0.5, 0.1645], ["Ca", "1b", 0.4238, 0.5, 0.3859], ["Ca", "1b", 0.4252, 0.5, 0.5969], ["Cu", "1a", 0.9246, 0, 0.4909], ["Cu", "1a", 0.9227, 0, 0.2804], ["Cu", "1a", 0.9255, 0, 0.699], ["O", "1a", 0.4246, 0, 0.4907], ["O", "1a", 0.4226, 0, 0.29], ["O", "1a", 0.4255, 0, 0.6912], ["O", "1a", 0.9077, 0, 0.1362], ["O", "1a", 0.9169, 0, 0.8687], ["O", "1b", 0.3482, 0.5, 0.0056], ["O", "1b", 0.9246, 0.5, 0.4906], ["O", "1b", 0.9237, 0.5, 0.2909], ["O", "1b", 0.9261, 0.5, 0.69]], "relaxed_in": "r²SCAN", "before_relaxation": {"source": "a calculated one from the Materials Project", "space_group": "Pm", "cell": {"a": 3.845, "b": 3.828, "c": 15.791, "beta": 90.14}, "sites": [["Tl", "1a", 0, 0, 0], ["Ba", "1b", 0.4336, 0.5, 0.83], ["Sr", "1b", 0.433, 0.5, 0.1626], ["Ca", "1b", 0.4226, 0.5, 0.3857], ["Ca", "1b", 0.4228, 0.5, 0.5972], ["Cu", "1a", 0.9214, 0, 0.4926], ["Cu", "1a", 0.9255, 0, 0.2778], ["Cu", "1a", 0.9256, 0, 0.6996], ["O", "1a", 0.4213, 0, 0.4909], ["O", "1a", 0.4252, 0, 0.2903], ["O", "1a", 0.4253, 0, 0.6902], ["O", "1a", 0.9216, 0, 0.1344], ["O", "1a", 0.9281, 0, 0.8668], ["O", "1b", 0.363, 0.5, 0.0041], ["O", "1b", 0.9214, 0.5, 0.491], ["O", "1b", 0.9238, 0.5, 0.2912], ["O", "1b", 0.925, 0.5, 0.6895]]}}, "values": {"formation_energy_eV_per_atom": -1.893, "energy_above_hull_meV_per_atom": 15, "cohesive_energy_eV_per_atom": 4.68, "band_gap_eV": 0.0, "states_at_fermi_level_per_eV_per_atom": 0.16, "unenhanced_sommerfeld_coefficient_mJ_per_K2_per_mol_of_atoms": 0.39, "density_g_per_cm3": 6.25, "volume_Å3_per_atom": 13.19, "magnetic_order": "antiferromagnetic", "kind_of_order_is_decided_in_this_method": true, "net_moment_μB_per_formula_unit": 0.0, "formation_energy_with_spin_orbit_eV_per_atom": -1.889, "band_gap_with_spin_orbit_eV": 0.0, "states_at_fermi_level_with_spin_orbit_per_eV_per_atom": 0.16, "dimensions_of_bonding": 3, "is_polar": true, "nearest_neighbours_Å": {"Cu–O": 1.89, "Tl–O": 2.1, "Ca–O": 2.39, "Sr–O": 2.5, "Ba–O": 2.72}, "neighbours": {"Tl": "4 O (1 at 2.10, 1 at 2.11 and 2 at 2.35 Å) [TlO₄, with angles of 93, 95, 107 and 166°]", "Ba": "9 O at 2.72 to 2.92 Å", "Sr": "9 O at 2.50 to 2.76 Å", "Ca1 and Ca2": "8 O at 2.39 to 2.52 Å [CaO₈ cube]", "Cu1": "4 O (2 at 1.89 and 2 at 1.90 Å) [CuO₄ square]", "Cu2": "5 O (3 at 1.90, 1 at 1.91 and 1 at 2.25 Å) [CuO₅ square pyramid]", "Cu3": "5 O (4 at 1.90 and 1 at 2.65 Å) [CuO₄ square]", "O1 and O7": "2 Cu at 1.89 to 1.90 Å (180° apart) and 4 Ca at 2.50 to 2.52 Å", "O2 and O8": "2 Cu at 1.90 to 1.91 Å (170 to 171° apart), 2 Ca at 2.41 Å and 2 Sr at 2.72 to 2.74 Å", "O3 and O9": "2 Cu at 1.90 Å (172 to 173° apart), 2 Ca at 2.39 to 2.40 Å and 2 Ba at 2.90 to 2.92 Å", "O4": "1 Tl at 2.11 Å, 1 Cu at 2.25 Å (Tl–O–Cu 171°) and 4 Sr (2 at 2.67 and 2 at 2.76 Å)", "O5": "1 Tl at 2.10 Å, 1 Cu at 2.65 Å and 4 Ba (2 at 2.72 and 2 at 2.77 Å)", "O6": "2 Tl at 2.35 Å, 1 Sr at 2.50 Å and 1 Ba at 2.73 Å"}, "shortest_distances_of_other_pairs_Å": {"Ca–Cu": 3.12, "Sr–Cu": 3.23, "Cu–Cu": 3.25, "Ca–Ca": 3.29, "Ba–Cu": 3.39, "Sr–Ca": 3.45, "Tl–Sr": 3.57, "Ba–Ca": 3.66, "Tl–Ba": 3.68, "Tl–Tl": 3.78, "Ba–Ba": 3.78, "Sr–Sr": 3.78}, "lowest_mixture_of_other_formulas": [{"formula": "Ca2CuO3", "space_group": "Immm", "share_of_atoms": 0.353, "formation_energy_eV_per_atom": -2.418, "structure_is_from": "the Materials Project"}, {"formula": "Ba2Cu3O6", "space_group": "P2/m", "share_of_atoms": 0.324, "formation_energy_eV_per_atom": -1.609, "structure_is_from": "Alexandria"}, {"formula": "Tl2SrO4", "space_group": "Pnma", "share_of_atoms": 0.206, "formation_energy_eV_per_atom": -1.486, "structure_is_from": "the Materials Project"}, {"formula": "SrCuO2", "space_group": "Cmcm", "share_of_atoms": 0.118, "formation_energy_eV_per_atom": -1.941, "structure_is_from": "the Materials Project"}], "energy_above_that_mixture_meV_per_atom": 15}, "notes_on_the_results": {"notes": ["Through its 4 O, Tl shares edges with 2 Ba and 2 Sr, and corners with 2 Tl (Tl–O–Tl 107°), 2 Ba, 2 Sr and 2 Cu. Through its 9 O, Ba shares faces with 4 Ba, 1 Ca and 4 Cu, edges with 2 Tl, and corners with 2 Tl, 4 Ba, 1 Sr and 4 Ca. Through its 9 O, Sr shares faces with 4 Sr, 1 Ca and 4 Cu, edges with 2 Tl, and corners with 2 Tl, 1 Ba, 4 Sr and 4 Ca. Through its 8 O, Ca1 shares faces with 1 Sr and 1 Ca, edges with 4 Ca and 8 Cu, and corners with 4 Sr and 4 Ca. Through its 8 O, Ca2 shares faces with 1 Ba and 1 Ca, edges with 4 Ca and 8 Cu, and corners with 4 Ba and 4 Ca. Through its 4 O, Cu1 shares edges with 8 Ca, and corners with 4 Cu (Cu–O–Cu 180°). Through its 5 O, Cu2 shares faces with 4 Sr, edges with 4 Ca, and corners with 1 Tl and 4 Cu (Cu–O–Cu 170 to 171°). Through its 5 O, Cu3 shares faces with 4 Ba, edges with 4 Ca, and corners with 1 Tl and 4 Cu (Cu–O–Cu 172 to 173°).", "The formation energy is relative to hcp Tl, bcc Ba, fcc Sr (ferromagnetic in r²SCAN, unlike the real metal; the moments lower that metal by about 8 meV per Sr atom), fcc Ca, fcc Cu and O₂ molecules."]}, "run_times": {"relaxation_and_ground_state": ["The learned potential PET-MAD, first guess at the structure, which DFT may not use (17 atoms): 17 s on 4 vCPUs (AMD EPYC).", "r²SCAN single point, 2 runs (17 atoms): 20 s (80 k-points, light settings) and 48 s (36 k-points, spin-polarised) on 4 vCPUs (Intel Xeon).", "r²SCAN single point, 19 runs (spin-polarised): from 9 s (17 atoms, 80 k-points, light settings) to 2.2 min (17 atoms, 400 k-points) on 16 vCPUs, summing to 20 min.", "r²SCAN relaxation (17 atoms, 180 k-points, spin-polarised, 5 steps): 59 s on 16 vCPUs (Intel Xeon).", "r²SCAN single point with band energies (34 atoms, 200 k-points, bands at 177 k-points, spin-polarised): 6.9 min on 16 vCPUs (Intel Xeon).", "r²SCAN single point with density of states (34 atoms, 48 k-points, 384-point k-mesh for the density of states, spin-polarised): 3.4 min on 16 vCPUs (Intel Xeon).", "r²SCAN+SOC single point with density of states (34 atoms, 48 k-points, 384-point k-mesh for the density of states): 2.7 min on 16 vCPUs (AMD EPYC).", "Together these used 9.2 vCPU-hours."]}}